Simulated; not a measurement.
{"formula": "AlN", "space_group": "F-43m", "property": "point defect", "of": {"defect": "interstitial Al"}, "method": {"name": "HSE06 supercell at one k-point, with the atoms held where r²SCAN left them after a search in PBEsol, and corrected for its size", "program": "VASP 6.6.1, with our DFT code for the band gap and the permittivities, and pydefect 0.10.1 for the correction", "known_error": "This sort of defect wasn't checked systematically, but donors' levels deeper than 0.1 eV were 0.3 eV from measured ones on average, and anion vacancies' 0.5 eV."}, "notes": ["Charges from +3 to +1 were calculated, in a supercell of 72 atoms whose images lie 9.8 Å apart. There, at one mean-value k-point, away from Γ, VASP relaxed nine defect structures with PBEsol, and then, with r²SCAN, the best at each charge that the defect held. A relaxation stops, often at its first step in the second functional, once it is predicted to gain under 4 meV more in the first or 8 meV in the second, and that gain is counted. One that runs out of steps may have up to 50 meV left. The size correction (after Kumagai and Oba) uses a static permittivity of 8.0.", "Each charge's spin was chosen in PBEsol, at a k-point that splits degenerate levels, so a higher one may be the true one. Only the nearest neighbours are listed, so longer bonds may be left out.", "The remaining notes are on the crystal's structure and ground state.", "The gap in r²SCAN is typically 20 to 30% too narrow, by our tests."], "caution": "Some of these results are doubtful; see the notes after them.", "values": {"host_band_gap_eV": 4.55, "stable_charges": [3, 2, 1, 0], "further_charges_may_be_stable": true, "transition_levels": [{"charges": "+3/+2", "above_valence_band_eV": 3.55, "below_conduction_band_eV": 1.0}, {"charges": "+2/+1", "above_valence_band_eV": 4.08, "below_conduction_band_eV": 0.47}, {"charges": "+1/0", "above_valence_band_eV": 4.48, "below_conduction_band_eV": 0.08, "kind": "shallow donor"}]}, "structure": {"cell": {"a": 4.37}, "sites": [["Al", "4a", 0, 0, 0], ["N", "4c", 0.25, 0.25, 0.25]], "relaxed_in": "r²SCAN", "starting_structure": "a calculated one from the Materials Cloud three-dimensional crystals database, as copied in the data set Massive Atomic Diversity"}, "ground_state": {"method": "r²SCAN", "program": "our DFT code", "energy_above_hull_meV_per_atom": 24, "magnetic_order": "none"}, "notes_on_the_results": {"notes": ["VASP then ran HSE06 on three of the defect's structures and on the perfect cell, with the atoms held. Those are the states that were stable in r²SCAN or might become so, and the hybrid hasn't tested any other charge. The valence-band top is the perfect cell's highest level, moved by r²SCAN's step from its k-point to the true top, and the gap of 4.6 eV is HSE06's by our DFT code.", "As the Fermi level rises through the gap, the defect's charge goes from +3 to +2, then +1, then 0. (+3/+2) lies 3.55 eV above the valence-band top and 1.00 eV below the conduction-band bottom. (+2/+1) lies 4.08 eV above the valence-band top and 0.47 eV below the conduction-band bottom. (+1/0) is shallow: no supercell had that charge, and a hydrogen-like model with a calculated band mass of 0.37 free-electron masses binds it by roughly 0.079 eV. No negative state was found to be stable in the gap.", "Counting from the valence-band top, the study from r²SCAN's energies, in the same gap, has (+3/+2) at 3.66 eV; (+2/+1) at 4.19 eV; (+1/0) shallow, about 0.079 eV from the conduction-band bottom by a hydrogen-like model.", "At a charge of +3, it has 4 N at 1.82 Å. At a charge of +2, with one unpaired electron, it has 4 N at 1.82 Å. At a charge of +1, it has 4 N at 1.82 Å.", "At a charge of +1 a carrier has a wide orbital, which in so small a cell gains up to 0.17 eV too much by exchange with itself, so it may be bound that much less.", "No run was made at a charge of 0, so a deeper state there isn't ruled out. No run was made at a negative charge, since the search stops where PBEsol shows no level of the defect's own for more electrons, so such a state isn't ruled out.", "A shallow level's depth isn't the hybrid's own, since the model takes its mass and permittivity from the study in r²SCAN. HSE06 often makes so wide a gap too narrow, by a few tenths of an eV or, in the widest, by over 2 eV, so levels may lie further from one edge or both than is given, and one just inside the true gap may be missed.", "The remaining notes are on the crystal's structure and ground state.", "The crystal lies 24 meV per atom above another structure of this formula, a measured one (COD 9008860) in space group P6_3mc."]}, "run_times": {"this_property": ["Our DFT code, r²SCAN single point (2 atoms, 432 k-points): 3 s on 4 vCPUs (Intel Xeon).", "Our DFT code, HSE06 single point with band energies (2 atoms, 6×6×6 k-mesh, bands at 1 k-point): 2 s on 16 vCPUs (Intel Xeon).", "Our DFT code, r²SCAN single point with band energies (2 atoms, 10×10×10 k-mesh, bands at 4 k-points): 6 s on 4 vCPUs (Intel Xeon).", "Our DFT code, r²SCAN DFPT Γ-point phonons, permittivity and Born charges with their ground state (2 atoms, 432 k-points, further k-points of its own for the field's response): 6 s on 4 vCPUs (Intel Xeon).", "pydefect, finite-size charge corrections, 15 runs: 2 to 3 s each on 4 vCPUs, summing to 33 s.", "Its runs, timed or not, include those on the perfect crystal, and the semilocal search for the defect's structures."]}}